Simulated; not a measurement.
{"formula": "C8H9BrN2O", "space_group": "P2_1", "property": "orbital make-up of the electronic states", "method": {"name": "r²SCAN+rVV10, with Löwdin's projections of the states", "program": "our DFT code", "known_error": "In our tests on 61 crystals, our DFT code and VASP agreed within 0.05 eV on a centre and 1 point on a share nine times in ten, but another choice of orbitals often changes a share by 10 to 60% of itself, and typically moves a centre by 0.1 eV, or by 0.3 for an early metal's d and 0.7 for a metal's p."}, "notes": ["Our DFT code projects the states on free atoms' orbitals, made orthogonal by Löwdin's method, and our own script averages over energy, so counts and shares are approximate.", "A shell's centre is the mean energy of the middle 80% of its filled states, over all its element's atoms, and its marks are the means around their 10% and 90% points. Its count includes its share of the bonds, so a formally empty shell has one too.", "What a shell has below the lowest energy that is counted, as in the 2s bands of N, O and F, is left out, so its count can be short.", "Energies are from the valence-band top, and states are counted down to −12 eV. A shell may have gaps between its marks, so its centre is a mean and needn't be a level. Weight in a distant band can pull a mark far out, and the centre too.", "The shares of the highest filled and the lowest empty state are means over any states that are degenerate with them. Those within 0.3 eV can differ, since a flatter band nearby can outweigh that state.", "The rest of the states lies in shells that aren't named, such as most elements' outer s, or in no orbital, as between the atoms.", "These states are calculated without spin–orbit coupling, which would split Br 4p.", "The remaining notes are on the crystal's structure and ground state.", "In a crystal of molecules, the gap in r²SCAN+rVV10 was typically 35 to 45% narrower than by G₀W₀ in our tests."], "structure": {"cell": {"a": 5.91, "b": 4.808, "c": 14.716, "beta": 99}, "sites": [["C", "2a", 0.0544, 0, 0.3416], ["C", "2a", 0.0543, 0.6219, 0.7395], ["C", "2a", 0.0575, 0.3066, 0.6111], ["C", "2a", 0.0697, 0.3289, 0.2102], ["C", "2a", 0.1513, 0.2067, 0.1254], ["C", "2a", 0.279, 0.5443, 0.7734], ["C", "2a", 0.281, 0.2354, 0.6464], ["C", "2a", 0.3941, 0.3501, 0.7275], ["H", "2a", 0.0287, 0.7143, 0.4521], ["H", "2a", 0.0359, 1.0125, 0.8099], ["H", "2a", 0.2294, 0.0566, 0.3689], ["H", "2a", 0.2211, 0.4046, 0.2559], ["H", "2a", 0.201, 0.2937, 0.9419], ["H", "2a", 0.2322, 0.6001, 0.086], ["H", "2a", 0.3664, 0.6367, 0.8365], ["H", "2a", 0.4178, 0.1322, 0.0066], ["H", "2a", 0.4305, 0.7948, 0.2457], ["O", "2a", 0.1437, 0.9547, 0.1082], ["N", "2a", 0.2414, 0.3925, 0.0736], ["N", "2a", 0.3341, 0.3187, -0.0055], ["Br", "2a", 0.4338, 0.9759, 0.5795]], "relaxed_in": "r²SCAN+rVV10", "starting_structure": "a measured one from the Crystallography Open Database"}, "values": {"filled_shells": {"C 2p": {"electrons_per_atom": 2.7, "centre_eV": -4.58, "lower_mark_eV": -8.8, "upper_mark_eV": -0.9}, "H 1s": {"electrons_per_atom": 0.6, "centre_eV": -5.75, "lower_mark_eV": -9.5, "upper_mark_eV": -2.8}, "O 2p": {"electrons_per_atom": 4.7, "centre_eV": -3.04, "lower_mark_eV": -7.0, "upper_mark_eV": -0.6}, "N 2p": {"electrons_per_atom": 3.7, "centre_eV": -4.8, "lower_mark_eV": -9.3, "upper_mark_eV": -0.3}, "Br 4p": {"electrons_per_atom": 5.0, "centre_eV": -2.24, "lower_mark_eV": -5.4, "upper_mark_eV": -0.6}}, "shares_within_0.3_eV_of_the_valence_band_top_percent": {"C 2p": 40, "N 2p": 30, "Br 4p": 16, "O 2p": 9, "H 1s": 2, "the rest": 3}, "shares_within_0.3_eV_of_the_conduction_band_bottom_percent": {"C 2p": 87, "H 1s": 2, "Br 4p": 1, "O 2p": 1, "the rest": 10}, "shares_of_the_highest_filled_state_percent": {"C 2p": 69, "Br 4p": 26, "N 2p": 2, "H 1s": 1, "O 2p": 1, "the rest": 1}, "shares_of_the_lowest_empty_state_percent": {"C 2p": 87, "H 1s": 1, "O 2p": 1, "Br 4p": 1, "the rest": 9}}, "ground_state": {"method": "r²SCAN+rVV10", "program": "our DFT code", "energy_above_hull_meV_per_atom": 267, "magnetic_order": "none"}, "notes_on_the_results": {"notes": ["The remaining notes are on the crystal's structure and ground state.", "Its volume ends 7% smaller than in the measured structure from which it began. The calculation leaves out thermal and zero-point expansion."]}, "run_times": {"this_property": ["Our DFT code, r²SCAN+rVV10 single point with density of states (42 atoms, 75 k-points, 480-point k-mesh for the density of states): 90 s on 16 vCPUs (AMD EPYC)."]}}